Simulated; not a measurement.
{"formula": "RuSi", "space_group": "P2_13", "property": "refractive index and optical absorption", "method": {"name": "r²SCAN by independent particles, moved to HSE06's gap, without excitons, local fields, phonons or spin–orbit coupling", "program": "dft", "known_error": "In our test on pyrite, in which so large a shift was set by d levels, this method put the edge of absorption over 1 eV too high."}, "notes": ["The onsets share the error of HSE06's gap. In our tests on 13 compounds of Ru, Rh or Os without moments, to which it gave under 2.3 eV, HSE06's gap was always wider than the measured one, by 0.35 eV on average.", "Coordinates of k are in the reciprocal axes of the conventional cell.", "The remaining notes are on the crystal's structure and ground state.", "In an intermetallic compound, boride, carbide or silicide of a transition metal, the gap in r²SCAN can be too wide as well as too narrow."], "caution": "Some of these results are doubtful; see the notes after them.", "values": {"refractive_index_at_long_wavelengths": 5.21, "electronic_permittivity": 27.1, "refractive_index_at_589_nm": 4.9, "abbe_number": null, "onset_of_direct_absorption_at_1_per_μm_eV": 0.83, "onset_above_band_gap_eV": 0.09, "onset_of_direct_absorption_at_10_per_μm_eV": 0.83, "direct_absorption_at_589_nm_per_μm": 33, "efficiency_of_an_ideal_solar_cell_0.5_μm_thick_by_direct_absorption_percent": 22.4}, "structure": {"cell": {"a": 4.705}, "sites": [["Ru", "4a", 0.1205, 0.1205, 0.1205], ["Si", "4a", 0.4123, 0.4123, 0.4123]], "relaxed_in": "r²SCAN", "starting_structure": "a calculated one from the Materials Project"}, "ground_state": {"method": "r²SCAN", "program": "dft", "energy_above_hull_meV_per_atom": 0, "magnetic_order": "none"}, "notes_on_the_results": {"notes": ["The shift to HSE06's gap, of 0.44 eV, is probably set by d or f levels. It would then be false for the other transitions, and this spectrum far from the real one.", "Every transition is moved up by 0.44 eV, which makes the least direct gap 0.83 eV, as in HSE06. The band gap in HSE06 is 0.74 eV, and without phonons nothing is absorbed between the two.", "The transition across r²SCAN's least direct gap, at a point near k = (0.33, 0.12, 0), is weak: its Kane energy 2|p|²/m is 0.13 eV, as a mean over polarisations. No transition at that point up to 3.0 eV higher has a mean Kane energy of 1 eV. But absorption is strong just above that gap, so the transition across the least direct gap doesn't describe the edge.", "Up to 8 eV, the mean ε₂, smoothed, has peaks of 27 at 0.9 eV, 22 at 3.5 eV and 14 at 5.7 eV.", "Light of 589 nm lies above the direct gap, so the index there is the real part of a complex one, which we haven't tested and which can change fast with the wavelength. The index doesn't rise from 656 nm to 486, where it is 5.02 and 4.31, so it has no Abbe number.", "Sunlight (AM1.5G) offers 58.1 mA/cm² above the band gap of 0.74 eV, of which a film 500 nm thick on a mirror, with no reflection at its front, absorbs 52.7. With only the radiative loss of a perfect absorber with that gap, a film's efficiency would be 22.4%. That is as uncertain as the absorption near the edge.", "The shift exceeds the gap that it corrects, so the strength of the absorption near the edge is uncertain.", "Spin–orbit coupling, which is left out, narrows the band gap by 0.08 eV, and may move the onsets by as much."]}, "run_times": {"this_property": ["HSE06 single point with band energies, 3 runs (8 atoms, 128 k-points): from 18 s (bands at 3 k-points) to 85 s (bands at 10 k-points) on 16 vCPUs (AMD EPYC), summing to 2.4 min.", "r²SCAN single point with independent-particle optics, 2 runs (8 atoms, 432 k-points): 12 s (1 k-point for the optics, 30 empty bands) and 3.1 min (44 empty bands) on 4 vCPUs.", "Together these used 51 vCPU-minutes."]}}